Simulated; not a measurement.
{"formula": "La8Co2C", "space_group": "C2/m", "property": "magnetic moments under pressure", "method": {"name": "r²SCAN, from cells of slightly less and more volume with the shape and atoms relaxed, at 0 K", "program": "dft", "known_error": "In our tests of r²SCAN on three strongly magnetic metals, the net moment's fall with pressure was within 12% of the measured one in two of them, but three times too small in YFe₂, and in 29 crystals whose d ln m/d ln V was 1 or more, another meta-GGA found no magnetic order in half, and typically differed by a factor of two in the rest."}, "notes": ["The remaining notes are on the crystal's structure and ground state.", "r²SCAN puts the magnetic metals Cr, Fe and Co too low in energy beside many of their compounds, so one that has been made can seem unstable, most of all where that element is among its competing phases."], "caution": "Some of these results are doubtful; see the notes after them.", "values": {"log_moment_slope_with_log_volume": 3.62, "hydrostatic_bulk_modulus_GPa": 20.3}, "structure": {"cell": {"a": 19.688, "b": 3.765, "c": 8.937, "beta": 91.37}, "sites": [["La", "4i", 0.1041, 0, 0.5414], ["La", "4i", 0.1333, 0, 0.9528], ["La", "4i", 0.2698, 0, 0.6744], ["La", "4i", 0.4834, 0, 0.8021], ["Co", "4i", 0.3435, 0, 0.2932], ["C", "2a", 0, 0, 0]], "relaxed_in": "r²SCAN", "starting_structure": "a calculated one from the Alexandria database"}, "ground_state": {"method": "r²SCAN", "program": "dft", "energy_above_hull_meV_per_atom": 77, "magnetic_order": "ferrimagnetic", "kind_of_order_is_decided_in_this_method": false}, "notes_on_the_results": {"notes": ["With 2% less and more volume (steps of 0.02 in ln V), and the shape and atoms relaxed, in the same magnetic order, the pressure changes by +0.41 and −0.40 GPa, which is a bulk modulus of 20.3 GPa. Each 1% of volume changes a by 0.51%, b by 0.22% and c by 0.27%, and the angles too.", "The integral of the spin density's size, which is 0.29 μB per atom, changes by −7.95% when squeezed and by +6.51% when stretched, so d ln m/d ln V is 3.62. The net moment changes by −0.112 and +0.124 μB per formula unit.", "Its elastic constants give a hydrostatic bulk modulus of 19.2 GPa instead, so the modulus and any slopes are rough.", "The remaining notes are on the crystal's structure and ground state.", "The magnetic order is undecided, since a rougher run with opposed spins, which are slight within the atomic spheres, ended near or below parallel spins and wasn't followed up. DFT often gives a metal weak moments that the real one lacks, so this one's may not be real."]}, "run_times": {"this_property": ["r²SCAN relaxation in a fixed cell, 7 runs (11 atoms, 270 k-points, spin-polarised): from 3.2 min (3 steps) to 6.1 min (4 steps) on 16 vCPUs, summing to 31 min."]}}